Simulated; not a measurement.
{"material": "amorphous SiO₂/largely crystalline HfO₂ with an oxide layer of 75% Pb and 25% Cs", "family": "dipole layers between amorphous silica and largely crystalline hafnia", "design": {"dopant": "Cs", "codopant": "Pb", "share": 75}, "added_cations_1e14_per_cm2": {"Cs": 1.81, "Pb": 5.44}, "method": "Learned potentials made this structure. NEP89 quenched the two films, and PET-MAD relaxed them, and then, with every mass set to 25 u, melted the middle of the stack at 5000 K, held it at 3200 K for 4.5 ps, cooled it to 1400 K in 9 ps and then to 100 K, and relaxed it. r²SCAN in our DFT code at 500 eV (PAW, Γ point, dipole correction) then relaxed it for up to 12 steps, towards 0.12 eV/Å. Atoms tagged 0 stayed where the potentials put them, and those tagged 2 moved as one body. The undoped stacks' and crystalline oxides' values were calculated beforehand in our DFT code, with the same PAW files. A threshold shift is the vacuum step of a blank, which is the same stack with a layer of HfO₂, less this stack's.", "check_against_measurements": {"summary": "This method missed its check against measured shifts twice. At first, against the stack with no layer, only three of La, Al, Y, Mg and Sc had the right sign, where four were asked. The blank was brought in after that, and Ti, Ta, Sr and three lanthanides were tried, the last with Y standing in for them in the melt. Differences between layers were then 0.32 V off (root mean square), where 0.25 was allowed and predicting no change gives 0.44. Against the blank, ten of the 11 shifts were too negative, and two of the three measured as positive weren't reproduced. The most negative shift was about twice the largest reported for it, and for the four new elements with negative measured shifts, differences were no better than predicting none. So the check supports a large change's direction, and not its size. Most measured doses are unknown, and two values are inferred from abstracts. The other elements, and the gap, thickness and energy, are unchecked.", "properties": {"threshold shift": {"bar": "missed, with differences between layers 0.32 V off, where 0.25 was allowed and predicting no change gives 0.44, and two of three measured positive shifts not reproduced", "least_change_taken_as_resolved": "0.75 V"}}}, "limits": "There is no silicon channel, gate metal or fixed charge, and the layer was put at the interface by hand. The potentials have no explicit long-range electrostatics. PET-MAD's energies favour large dipoles more than r²SCAN's do, so it probably exaggerates differences between layers. The slab's free faces can set its gap. The melt's height is fixed by an assumed volume for each oxide, which the added thickness mostly repeats.", "zero_of_the_shifts": "The blank only adds HfO₂ to HfO₂, which should shift nothing, yet its vacuum step lies 0.26 ± 0.05 V from that of the stack with no layer, for an unknown cause. So the zero of these shifts is unsure by about that much, and those from the blank were mostly more negative than the measured ones.", "cells": 127, "threshold_shift_V": {"mean": -1.32, "standard_error": 0.08}, "added_thickness_angstrom": {"mean": 3.28, "standard_error": 0.03}, "slab_gap_r2SCAN_plus_HSE06_opening_eV": {"mean": 3.871, "standard_error": 0.071}, "energy_per_cation_from_crystalline_oxide_eV": {"mean": -0.857, "standard_error": 0.031}, "single_cells_shifts_V": [-0.24, -1.16, -0.88, -1.47, -3.2, -2.24, -2.32, -1.54, -1.02, -2.33, -0.74, -1.93, -1.38, -1.78, -1.24, -0.23, -1.15, -2.09, 0.52, -2.18, -2.18, -1.91, -0.21, -1.5, -1.14, -1.16, -0.85, -0.47, -0.11, -0.64, -2.52, -0.9, -1.35, -1.28, -0.29, -0.09, -1.43, -1.2, -1.81, -1.92, -1.34, -3.21, -0.92, -0.45, 0.37, -1.14, -0.75, -1.05, -0.63, -1.68, -3.1, -1.21, -1.03, 0.25, -1.15, -0.95, -1.48, -3.06, -1.55, -3.9, -1.34, -1.24, -1.42, -1.01, -0.45, -0.43, -1.13, -0.87, -2.15, -0.25, -0.87, -1.35, -1.08, -0.56, -1.28, -2.05, -0.95, -1.0, -0.85, -2.18, -0.95, -1.22, -1.38, -1.3, -2.19, -0.58, -1.46, -2.16, -0.26, -1.21, -0.91, -0.39, -0.97, -1.68, 0.46, -1.81, -0.83, -1.39, -2.27, -3.42, -2.69, -1.41, -1.37, 0.11, -1.44, -1.66, -0.82, -2.18, -1.4, -1.0, -1.78, -1.86, -0.85, -0.89, -1.86, -1.99, -5.05, 0.12, -0.73, -3.34, 0.25, -0.44, -2.84, -1.23, -2.12, -0.84, -0.51], "report": "Means over 127 cells, each ± its standard error. Learned potentials melted, quenched and relaxed them, and r²SCAN relaxed their middles further.\nLeft out: 1 because an atom of the melt reached an outer face.\nThreshold shift from the blank: −1.32 ± 0.08 V. Single cells scatter by 0.90 V, with quartiles of −1.81, −1.22 and −0.84 V.\nThat is a dipole of −0.48 ± 0.03 D for each added cation, counted positive where the hafnia's side is positive.\nFrom the stack with no layer, the shift would be −1.05 ± 0.09 V. The check against measurements didn't settle which zero is better.\nFormal ionic charges on the same atoms, with no electronic screening, would give −5.79 ± 0.41 V from the blank.\nIn 4 of the cells, HSE06 at fixed atoms moves the shift by −0.03 ± 0.01 V. That isn't included.\nNo measured shift was compared for Cs.\nNo measured shift was compared for Pb.\nCs: effective coordination number 6.2, with Cs–O bonds of 3.15 Å. Of its oxygens, 63% also bind Si and 43% Hf. Its depths have a standard deviation of 2.1 Å.\nPb: effective coordination number 3.4, with Pb–O bonds of 2.32 Å. Of its oxygens, 35% also bind Si and 69% Hf. Its depths have a standard deviation of 2.1 Å.\nAgainst the stack with no layer, Si–O–Si bridges change by +0.8 ± 0.2 a cell, and oxygens on just one Si by −1.4 ± 0.3. Against the blank, whose HfO₂ itself opens about two bridges, they change by +2.8 ± 0.2 and −5.5 ± 0.3.\nThickness added to the stack with no layer: +3.28 ± 0.03 Å. The melt was held 3.29 Å taller, by an assumed 45.3 Å³ for each added cation with its oxygen, so this thickness mostly repeats an input.\nGap of the whole slab: 3.87 ± 0.07 eV, against 5.09 in the blank. It is r²SCAN's mean of 3.06 eV, plus the 0.81 eV that HSE06 adds in 4 of the cells.\nIn r²SCAN the highest filled state lies 83% on O, 13% on Pb, with 27% in the two unmelted outer layers. In r²SCAN the lowest empty state lies 50% on Pb, 39% on O, 5% on Hf, with 8% in the two unmelted outer layers. A state's shares are as our DFT code divides it among the atoms, and another division would give other shares.\nEnergy to take in a cation from Cs₂O (space group 166, relaxed in r²SCAN in VASP) and PbO (space group 129, relaxed in r²SCAN in VASP): −0.86 ± 0.03 eV. It includes what the fast quench leaves in the glass.\nr²SCAN's root mean square force on the melted atoms was 0.28 eV/Å before it relaxed them. The largest force left in a cell has a median of 0.10 eV/Å, and is at most 1.36.", "run_times": ["melt and quench of 2 cells with the learned potential PET-MAD, 64 runs (159 atoms): 3,173 to 6,071 s each on 4 vCPUs (AMD EPYC).", "r²SCAN relaxation in our DFT code, 127 runs (159 atoms): 117 to 1,198 s each on 16 vCPUs (AMD EPYC, Intel Xeon).", "HSE06 single point in our DFT code, 4 runs (159 atoms): 474 to 796 s each on 16 vCPUs (AMD EPYC, Intel Xeon)."]}